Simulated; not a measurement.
{"subject": "Segregation of F to the coincidence interface of Ru(0001) with bcc Ta(110)", "series": ["Guests at the coincidence interface of Ru(0001) with bcc Ta(110), in which the guest changes", "F at the interfaces of Ru (hcp), in which the other material or the faces that meet changes"], "method": "Plane-wave PAW r²SCAN, at a cutoff of 570 eV, with no spin–orbit coupling, zero-point energy or entropy. The periodic cell has 124 sites and one guest for every 0.76 nm² of the interface, 8.1 Å from its images. Its size is fixed, and its second interface, whose atoms are held, is 15.1 Å away across the Ru. The learned potential PET-MAD proposed forms at the interface from 72 starts. r²SCAN relaxed 6 of those forms, mostly the likeliest to be lowest. The perfect crystal, in a cell of 96 sites, was searched likewise. The starts had the guest both on sites and in holes, and an atom that it replaces goes to the perfect crystal. A guest beside a vacancy wasn't tried, and a large one may lie lower there. Nor was it tried on the sites of the Ta or inside that, where it may lie lower. Relaxations ran to 0.015 eV/Å, looser than the program's default, on 5 k-points with a Gaussian smearing of 0.25 eV. Each energy is a single point on 31 k-points, at a smearing of 0.15 eV, with a search for lower electronic states, extrapolated to no smearing. In those the program solves a few k-points and interpolates to the rest, which isn't its default, and the search's trials take a coarser mesh. The other cells' meshes are about as dense. The other methods are such single points on r²SCAN's lowest structures, scaled to their own volume of Ru: PBEsol (510 eV, lengths × 0.9954) and RPBE (510 eV, lengths × 1.0116). Neighbours are an element's atoms up to 1.25 times as far as its nearest. A segregation energy is a form's energy less that of the guest's lowest form in the perfect crystal, so a negative one means that the interface binds it. Whether the guest would dissolve or precipitate isn't tested.", "known_errors": "In our tests on 6 cases at interfaces, twice the area moved the lowest segregation energy by 0.04 eV on average (8% of the mean size, and at most 0.11 eV), and the change in the work of separation by 0.07 eV on average (8% of the mean size, and at most 0.18 eV). Harder searches on other potentials found a form over 0.05 eV lower, in the bulk or at the interface, in none of 20 random cases, and on the faces in 4 of 20. None of those tests had a compound wire or SiO2. ", "lab_check": "Too few measurements could be compared to pass or fail our segregation energies at interfaces. Against the only one, a loosely measured enthalpy at Al's interface with Al₂O₃, r²SCAN bound the guest too weakly, by 57% of the measured size.", "clean_interface": {"method": "r²SCAN", "surface_cells_of_wire_and_partner": [6, 5], "angle_between_their_shortest_lattice_vectors_deg": 19.5, "wire_strain_percent": 0, "partner_principal_strains_percent": [0.2, -1.8], "wire_thickness_A": 15.1, "partner_thickness_A": 9.4, "wire_atoms_in_a_full_layer": 12, "wire_atoms_added_at_the_interface": 0, "wires_outer_layers": [{"atoms": 12, "spacing_from_the_partners_first_layer_A": 2.3}], "pairs_across_the_interface": {"Ru-Ta": {"shortest_A": 2.49, "within_3.79_A": {"pairs_per_nm2": 57.9, "mean_A": 3.06}}}, "work_of_separation_J_m2": 5.22, "work_of_parting_one_layer_within_the_wire_J_m2": 4.83, "found_by": "learned potentials' searches over translations and the number of the wire's atoms, with the lowest forms relaxed in r²SCAN. The orientation and termination were chosen, and the interface was kept sharp."}, "in_the_perfect_crystal": [{"form": "in place of Ru", "r²SCAN": {"site_without_the_guest": {"neighbours": "12 Ru at a mean 2.67 Å", "Voronoi_volume_A3": 13.5}, "guest_off_that_site_A": 0.73, "guest_to_neighbours_A": {"Ru": [2.14, 2.15, 2.15]}, "guest_Voronoi_volume_A3": 13.5, "largest_move_of_the_host_A": 0.06, "guest_Bader_charge_e": -0.68}}, {"form": "interstitial", "r²SCAN": {"nearest_site_of_the_clean_cell_A": 1.68, "guest_to_neighbours_A": {"Ru": [1.99, 1.99, 1.99, 2.32, 2.32, 2.32]}, "guest_Voronoi_volume_A3": 9.9, "largest_move_of_the_host_A": 0.3, "guest_Bader_charge_e": -0.73, "above_the_lowest_eV": 1.62}}], "at_the_interface": [{"form": "interstitial, 1.5 Å from the plane, towards the Ta", "such_places_per_nm2": 2.63, "r²SCAN": {"nearest_site_of_the_clean_cell_A": 1.65, "guest_to_neighbours_A": {"Ta": [2.06, 2.07, 2.15, 2.28, 2.42]}, "guest_Voronoi_volume_A3": 12.1, "largest_move_of_the_host_A": 0.43, "guest_Bader_charge_e": -0.87, "segregation_energy_eV": -3.39}}, {"form": "interstitial, 1.5 Å from the plane, towards the Ta", "such_places_per_nm2": 2.63, "r²SCAN": {"nearest_site_of_the_clean_cell_A": 1.58, "guest_to_neighbours_A": {"Ta": [2.07, 2.07, 2.16, 2.32, 2.37]}, "guest_Voronoi_volume_A3": 12.1, "largest_move_of_the_host_A": 0.52, "guest_Bader_charge_e": -0.87, "segregation_energy_eV": -3.33}}, {"form": "in place of Ru, on the plane", "such_places_per_nm2": 2.63, "r²SCAN": {"site_without_the_guest": {"neighbours": "9 Ru at a mean 2.69 Å and 3 Ta at a mean 2.88 Å", "Voronoi_volume_A3": 14.2}, "guest_off_that_site_A": 1.15, "guest_to_neighbours_A": {"Ta": [2.05, 2.17, 2.21], "Ru": [2.51, 2.92, 2.96, 3.06, 3.06]}, "guest_Voronoi_volume_A3": 14.3, "largest_move_of_the_host_A": 0.16, "guest_Bader_charge_e": -0.8, "segregation_energy_eV": -2.1}}, {"form": "in place of Ru, 0.4 Å from the plane", "such_places_per_nm2": 2.63, "r²SCAN": {"site_without_the_guest": {"neighbours": "1 Ta at a mean 2.49 Å and 9 Ru at a mean 2.69 Å", "Voronoi_volume_A3": 14.5}, "guest_off_that_site_A": 1.03, "guest_to_neighbours_A": {"Ta": [2.08, 2.24], "Ru": [2.26, 2.28]}, "guest_Voronoi_volume_A3": 14.2, "largest_move_of_the_host_A": 0.19, "guest_Bader_charge_e": -0.78, "segregation_energy_eV": -2.09}}, {"form": "in place of Ru, on the plane", "such_places_per_nm2": 2.63, "r²SCAN": {"site_without_the_guest": {"neighbours": "3 Ta at a mean 2.90 Å and 9 Ru at a mean 2.69 Å", "Voronoi_volume_A3": 14.2}, "guest_off_that_site_A": 1.17, "guest_to_neighbours_A": {"Ta": [2.05, 2.16, 2.25], "Ru": [2.45, 2.85, 2.98]}, "guest_Voronoi_volume_A3": 14.2, "largest_move_of_the_host_A": 0.17, "guest_Bader_charge_e": -0.8, "segregation_energy_eV": -2.04}}], "lowest_form": {"segregation_energy_eV": {"r²SCAN": -3.39, "PBEsol": -3.47, "RPBE": -3.03}, "agreement": "The methods agree on the sign. In r²SCAN, PBEsol and RPBE the interface binds the guest. They span 0.44 eV, or 13% of the largest."}, "structure": {"about": "The lowest form at the interface, relaxed in r²SCAN, in Å, from the guest outwards. The interface is normal to z.", "cell": [[-4.056, 7.026, 0.0], [-6.76, -7.026, 0.0], [-0.544, -0.341, 24.447]], "atoms": "F 0.00 0.00 0.00; Ta -1.86 0.74 -0.47; Ta 1.77 -0.99 -0.44; Ta -0.04 -0.10 2.15; Ta 1.05 1.99 -0.33; Ta -0.97 -2.18 -0.37; Ru -1.03 0.12 -2.80; Ru 1.67 0.21 -2.70; Ta 2.42 1.31 2.05; Ta -0.56 2.70 2.06; Ru 0.31 -2.23 -2.65; Ta -2.48 -1.49 2.02; Ta 0.51 -2.89 2.03; Ru 0.20 2.53 -2.61; Ta -3.03 1.32 2.02; Ta 2.98 -1.52 2.04; Ta 3.85 0.71 -0.33; Ta -1.98 3.38 -0.35; Ta -4.04 -0.83 -0.36; Ru -2.44 -2.13 -2.64; Ru -2.48 2.45 -2.70; Ru 2.96 -2.17 -2.68; Ru -3.75 0.22 -2.68; Ru 2.92 2.43 -2.65; Ta 1.44 -0.80 4.40; Ta -1.56 0.60 4.40; Ta 0.41 4.82 -0.38; Ta 0.87 2.00 4.37; Ta -3.35 -3.54 -0.37; Ru 0.30 0.95 -4.82; Ta 1.85 4.13 2.02; Ta -0.99 -2.20 4.35; Ta -0.43 -5.00 -0.32; Ta -1.92 -4.29 2.05; Ru -1.06 -1.43 -4.81; Ru 4.44 0.07 -2.67; Ru 1.64 -1.40 -4.80; Ru -1.16 -4.45 -2.65; Ru -2.41 0.93 -4.84; Ru 1.68 4.78 -2.66; Ru 3.02 0.92 -4.81; Ta 3.88 0.59 4.37; Ru -1.09 3.28 -4.81; Ta -2.08 3.41 4.38; Ta -3.99 -0.78 4.37; Ru 1.62 3.26 -4.80; Ru 0.27 -3.76 -4.81; Ru -3.77 -1.40 -4.80; Ta 0.38 4.81 4.35; Ru -2.45 -3.74 -4.80; Ta -3.44 -3.60 4.37; Ta -0.48 -5.00 4.36; Ta -0.10 -0.09 6.74; Ru -1.05 0.15 -6.92; Ru 1.65 0.15 -6.91; Ta 2.32 1.24 6.72; Ru 0.30 -2.19 -6.91; Ta -0.70 2.75 6.72; Ta -2.46 -1.50 6.73; Ta 0.54 -2.96 6.69; Ta 1.30 6.94 2.04; Ru 0.29 2.50 -6.91; Ru 0.30 5.60 -4.80; Ta -3.09 1.24 6.72; Ta 2.95 -1.50 6.73; Ru -2.42 -2.19 -6.90; Ru -2.41 2.49 -6.92; Ru -1.07 -6.08 -4.80; Ru 3.00 -2.19 -6.91; Ru -3.76 0.15 -6.91; Ru 3.00 2.49 -6.91; Ta 1.89 4.07 6.69; Ru 4.36 0.14 -6.91; Ta -2.05 -4.27 6.72; Ru -1.07 -4.52 -6.91; Ru 1.65 4.83 -6.91; Ta -5.51 -0.09 6.74; Ru 1.18 -0.24 9.00; Ru 0.31 0.93 -9.05; Ru -1.60 -0.14 9.02; Ru -1.05 -1.41 -9.05; Ru -0.11 2.08 9.05; Ru 1.65 -1.41 -9.05; Ru -0.31 -2.48 8.99; Ru -2.40 0.93 -9.05; Ru 3.01 0.93 -9.05; Ru 2.54 2.24 9.03; Ru -1.05 3.27 -9.06; Ru 2.44 -2.58 9.03; Ru -2.87 2.24 9.03; Ru 1.66 3.28 -9.06; Ru 3.81 -0.14 9.02; Ru 0.30 -3.75 -9.05; Ru -2.96 -2.58 9.03; Ru -3.75 -1.41 -9.05; Ru -4.22 -0.24 9.00; Ru -2.40 -3.75 -9.05; Ru 1.04 4.55 8.99; Ru -1.46 -4.94 9.05; Ru 0.30 5.61 -9.05; Ru -1.05 -6.09 -9.05; Ru -0.21 0.57 11.16; Ru -1.04 0.15 -11.19; Ru 1.67 0.15 -11.19; Ru 1.11 -1.76 11.15; Ru 0.31 -2.18 -11.19; Ru -1.60 -1.74 11.15; Ru 2.47 0.61 11.15; Ru 0.32 2.49 -11.18; Ru -2.93 0.61 11.15; Ru 1.14 2.95 11.16; Ru -2.39 -2.19 -11.19; Ru -1.55 2.92 11.18; Ru -2.39 2.50 -11.19; Ru 3.01 -2.19 -11.19; Ru -3.74 0.15 -11.19; Ru 3.02 2.50 -11.19; Ru -0.22 -4.08 11.16; Ru 4.37 0.15 -11.19; Ru -4.29 -1.76 11.15; Ru -1.03 -4.54 -11.18; Ru -2.90 -4.10 11.18; Ru 1.66 4.84 -11.19; Ru -0.25 5.29 11.15; Ru -1.57 -6.45 11.16"}, "run_times": ["relaxations with the learned potential PET-MAD, which propose the guest's sites, 2 runs (96 to 124 atoms): 73 to 439 s each on 16 vCPUs (AMD EPYC).", "r²SCAN relaxation, 6 runs (96 to 97 atoms): 98 to 581 s each on 8 vCPUs (AMD EPYC).", "r²SCAN single point, with a search for lower electronic states, in the DFT code, 3 runs (96 to 97 atoms): 32 to 35 s each on one H200.", "PBEsol stresses of the perfect crystal, for its lattice, in the DFT code (2 atoms): 13 s on 16 vCPUs (AMD EPYC).", "PBEsol single point, with a search for lower electronic states, in the DFT code, 2 runs (96 atoms): 569 to 677 s each on 8 vCPUs (AMD EPYC).", "RPBE stresses of the perfect crystal, for its lattice, in the DFT code (2 atoms): 13 s on 16 vCPUs (AMD EPYC).", "RPBE single point, with a search for lower electronic states, in the DFT code, 2 runs (96 atoms): 547 to 587 s each on 8 vCPUs (AMD EPYC).", "r²SCAN relaxation, in which at least one calculation stopped for want of memory, 10 runs: 597 to 2,585 s each on 8 vCPUs (AMD EPYC, Intel Xeon).", "r²SCAN relaxation, 5 runs (124 to 125 atoms): 358 to 705 s each on 16 vCPUs (AMD EPYC, AMD EPYC 9755, Intel Xeon).", "r²SCAN relaxation, 5 runs (124 to 125 atoms): 17 to 29 s each on one H100.", "r²SCAN single point, with a search for lower electronic states, in the DFT code (124 atoms): 1,426 s on 16 vCPUs (Intel Xeon).", "r²SCAN single point, with a search for lower electronic states, in the DFT code, 5 runs (124 to 125 atoms): 61 to 72 s each on one H100.", "PBEsol single point, with a search for lower electronic states, in the DFT code, 2 runs (124 to 125 atoms): 29 to 30 s each on one H100.", "RPBE single point, with a search for lower electronic states, in the DFT code, 2 runs (124 to 125 atoms): 30 to 35 s each on one H100."]}